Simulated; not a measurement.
{"formula": "HfZr2N3", "space_group": "P-3m1", "property": "Bader charges", "method": {"name": "r²SCAN, with Bader's analysis of the density", "program": "our DFT code", "known_error": "In our tests on over 100 crystals, our DFT code's and VASP's mean charges of an element differed by 0.01 e in the median, and by about 0.3 e at most, in perchlorates, where our DFT code's match a calculation with all the electrons."}, "notes": ["A Bader charge is not an oxidation state: in a salt it's usually smaller, and in an alloy it also counts how the atoms share the space.", "Our own script averages the atoms' charges, and gives any maximum of the density on a bond between two like atoms of a non-metal or metalloid to those atoms.", "Electrons between the atoms, as in an electride, count as an atom's unless the density has a maximum there.", "The values leave out spin–orbit coupling."], "structure": {"cell": {"a": 3.227, "c": 7.921}, "sites": [["Hf", "1a", 0, 0, 0], ["Zr", "2d", "1/3", "2/3", 0.3346], ["N", "1b", 0, 0, 0.5], ["N", "2d", "1/3", "2/3", 0.8406]], "relaxed_in": "r²SCAN", "starting_structure": "a calculated one from the Open Quantum Materials Database"}, "values": {"mean_charges_e": {"Hf": 2.12, "Zr": 1.93, "N": -1.99}, "mean_basin_volumes_Å3": {"Hf": 10.9, "Zr": 11.6, "N": 12.4}}, "ground_state": {"method": "r²SCAN", "program": "our DFT code", "energy_above_hull_meV_per_atom": 40, "magnetic_order": "none"}, "run_times": {"this_property": ["Our DFT code, r²SCAN single point with Bader charges (6 atoms, 1,125 k-points): 10 s on 4 vCPUs (AMD EPYC)."]}}